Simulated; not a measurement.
{"material": "amorphous Fe₆₇B₁₇P₁₆", "nominal_atomic_percent": {"B": 17.0, "Fe": 67.0, "P": 16.0}, "how_its_cells_were_made": "The learned potential PET-OMat-S 1.0 cooled 4 melts of about 100 atoms (starting temperature 2200 to 2400 K) at 62 to 65 K/ps, with its pressure corrected to DFT's, to 45% of their starting temperature, and then to 300 K in a few ps. VASP, in r²SCAN at one k-point, with collinear spin from a ferromagnetic start, then relaxed each glass's atoms and volume at 0 K. So fast a quench leaves more disorder than a real glass has, and the composition may really crystallise or unmix.", "cell": "Number 2 of 4. One cell's values scatter about the glass's.", "atoms_in_the_cell": {"B": 18, "Fe": 69, "P": 16}, "structure": {"method": "A learned potential's quench, relaxed in r²SCAN by VASP.", "cubic_cell_side_angstrom": 10.314, "positions_angstrom": {"B": [[9.8, 3.81, 8.83], [7.38, 2.03, 3.33], [7.35, 5.93, 8.85], [6.94, 2.11, 9.72], [6.57, 0.65, 0.48], [2.47, 1.28, 10.03], [9.91, 6.83, 4.72], [8.6, 0.52, 3.8], [0.78, 2.27, 3.55], [4.15, 4.4, 5.07], [6.14, 4.96, 7.78], [8.7, 6.55, 7.75], [2.1, 8.68, 8.88], [1.28, 9.78, 1.84], [0.25, 1.33, 7.33], [8.24, 8.1, 2.14], [9.3, 5.26, 1.36], [2.7, 0.03, 0.94]], "Fe": [[6.16, 4.33, 5.84], [0.47, 0.32, 3.64], [1.47, 1.61, 5.54], [3.58, 9.98, 9.25], [4.18, 4.06, 8.04], [7.92, 4.08, 2.7], [4.81, 6.09, 4.08], [2.34, 5.52, 4.3], [9.9, 7.47, 0.94], [3.05, 2.84, 3.94], [9.4, 10.11, 8.14], [5.54, 3.62, 3.58], [6.85, 1.45, 5.24], [9.19, 1.93, 2.16], [5.46, 8.89, 7.39], [8.18, 4.52, 7.72], [9.0, 8.68, 4.01], [7.15, 8.92, 0.59], [8.88, 4.85, 5.0], [3.13, 8.35, 7.0], [10.31, 4.06, 2.8], [7.16, 0.03, 2.47], [1.04, 8.11, 3.27], [3.03, 6.85, 8.95], [6.88, 6.64, 6.68], [3.2, 7.99, 4.5], [0.47, 2.0, 9.35], [7.62, 8.06, 8.65], [3.89, 4.89, 2.05], [0.91, 7.84, 5.83], [9.39, 5.75, 9.49], [4.41, 6.03, 6.61], [4.45, 2.42, 5.85], [5.03, 7.01, 1.16], [4.83, 10.06, 1.14], [2.48, 4.01, 6.27], [0.95, 9.98, 10.04], [2.93, 10.2, 3.09], [6.81, 9.41, 4.9], [8.58, 2.06, 8.26], [10.28, 3.24, 6.9], [5.43, 6.51, 8.96], [0.49, 4.06, 0.42], [6.23, 2.64, 7.7], [6.13, 4.07, 9.69], [10.27, 5.75, 6.69], [1.45, 10.02, 7.47], [2.47, 1.98, 7.88], [6.4, 2.36, 1.46], [7.48, 6.32, 0.75], [9.22, 2.36, 4.51], [1.28, 1.62, 1.55], [4.23, 10.21, 5.4], [8.9, 6.4, 3.05], [2.82, 3.29, 10.16], [5.25, 1.27, 3.52], [0.2, 7.8, 8.48], [8.42, 3.57, 0.16], [8.98, 8.08, 6.39], [6.56, 0.21, 8.83], [9.45, 0.2, 5.76], [3.79, 1.99, 1.68], [1.49, 4.54, 8.51], [9.51, 9.78, 1.83], [8.6, 0.93, 0.1], [6.54, 7.7, 3.03], [1.1, 6.01, 2.06], [4.76, 1.83, 9.69], [2.27, 8.16, 0.73]], "P": [[9.14, 9.08, 9.99], [4.69, 0.82, 7.54], [5.04, 9.32, 3.29], [8.05, 2.99, 6.22], [3.13, 6.95, 2.55], [1.24, 6.22, 10.12], [6.08, 4.67, 1.53], [5.33, 8.56, 9.69], [5.17, 7.85, 5.47], [4.04, 5.19, 10.13], [2.09, 3.73, 2.01], [0.73, 3.84, 4.91], [6.99, 5.64, 4.04], [2.16, 6.22, 6.92], [7.54, 9.85, 6.97], [1.91, 9.72, 5.22]]}}, "density": {"method": "The volume that VASP's r²SCAN gave after the learned potential's quench.", "known_error": "Against 31 measured amorphous metals it was 3% high on average, and its root-mean-square error in a change was 9%.", "g_per_cm3": 6.88}}